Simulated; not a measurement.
{"formula": "Sr2CaBi2Cu2O8", "space_group": "Ccc2", "property": "band gap", "method": {"name": "HSE06, without phonons or spin–orbit coupling", "program": "dft", "known_error": "In our tests on nine magnetic oxides of copper, HSE06's gap was always wider than the measured one, by 1.4 eV on average."}, "notes": ["Spin–orbit coupling, which is left out, may narrow or close this gap.", "In our tests on 266 insulators with bismuth, it took 0.45 eV off the gap in the median, and up to 1.7.", "HSE06's band edges were sought on its k-mesh, at points where the ground state's bands lie at or near their edges, and where its own levels pointed to a narrower gap. So a place that symmetry doesn't fix is usually taken from those bands, and is only rough.", "HSE06 with spin–orbit coupling isn't set up here for magnets.", "Coordinates of k are in the reciprocal axes of the conventional cell.", "The remaining notes are on the crystal's structure and ground state.", "r²SCAN binds monovalent Cu in oxides too weakly against divalent Cu and the metal, by about 0.1 eV for each Cu atom in our test against measurement. So it makes Cu₂O unstable against CuO and Cu, though the real one is stable.", "Without a U, r²SCAN+rVV10 can turn an insulating oxide or halide with moments into a metal.", "r²SCAN+rVV10 can give a metal moments that are too large, or that the real one lacks, and can choose the wrong order."], "values": {"band_gap_eV": 0.68, "gap_type": "indirect", "valence_top_at": "zone-boundary point k = (0.5, 0.5, 0)", "conduction_bottom_at": "near k = (0.5, 0, 0.33)", "least_direct_gap_eV": 1.46, "least_direct_gap_at": "near k = (0.49, 0.11, 0.21)", "band_gap_with_spin_orbit_eV": null, "sizes_of_the_largest_moments_within_atomic_spheres_μB": {"Cu": 0.65}}, "structure": {"cell": {"a": 5.412, "b": 31.078, "c": 5.333}, "sites": [["Sr", "8d", 0.2466, 0.1445, 0], ["Ca", "4c", 0.25, 0.25, 0.0006], ["Bi", "8d", 0.2322, 0.4481, 0.5316], ["Cu", "8d", 0.2497, 0.2986, 0.5005], ["O", "8d", 0.0003, 0.3013, 0.2502], ["O", "8d", 0.0004, 0.2002, 0.7509], ["O", "8d", 0.1478, 0.4447, 0.9272], ["O", "8d", 0.2226, 0.1159, 0.4963]], "relaxed_in": "r²SCAN+rVV10", "starting_structure": "a calculated one from the Alexandria database"}, "ground_state": {"method": "r²SCAN+rVV10", "program": "dft", "energy_above_hull_meV_per_atom": 18, "band_gap_eV": 0.0, "band_gap_with_spin_orbit_eV": 0.0, "magnetic_order": "antiferromagnetic"}, "notes_on_the_results": {"notes": ["The structure was relaxed as a metal's, since r²SCAN+rVV10 leaves it no gap."]}, "run_times": {"this_property": ["HSE06 single point with band energies, 5 runs (30 atoms, 30 k-points, spin-polarised): from 2.4 min (bands at 7 k-points) to 3.8 min (bands at 15 k-points) on 32 vCPUs (AMD EPYC), summing to 15 min.", "PBEsol+U single point, 2 runs (30 atoms, 9 k-points, spin-polarised): 23 to 31 s each on 4 vCPUs (AMD EPYC).", "PBEsol+U search for the lowest filling of the orbitals (30 atoms, 9 k-points, spin-polarised, light settings): 56 s on 4 vCPUs (AMD EPYC).", "Together these used 7.9 vCPU-hours."]}}